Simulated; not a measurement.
{"formula": "Ba2YTaO6", "space_group": "Fm-3m", "property": "the electronic and static permittivities, Born charges and optical vibrations at Γ", "method": {"name": "the dielectric response, starting from the crystal as relaxed in LDA", "program": "our DFT code", "run_in": "LDA", "as_run": ["Our DFT code calculated the response to a field and the vibrations at Γ by perturbation theory in LDA, for the relaxed crystal."], "by_quantity": ["birefringence: LDA, of the electrons alone, at long wavelengths; in size", "refractive index: LDA, of the electrons alone, at long wavelengths"], "in_general": "Perturbation theory gives the electronic permittivity and, except in most magnets, the Born charges. Where it can't take the ground state's functional, another stands in. Harmonic vibrations give the ions' part. Against measurements, r²SCAN's electronic permittivity was typically 5% off (HSE06's 2%), at worst 31% high or 66% low, and the top frequency 3%. Across 120 crystals, r²SCAN's static permittivity was typically 4% off below 20, and 21% above. Our DFT code gives the electrons' response and force constants. A repeat uses VASP. Our own scripts take slopes where runs give only forces or Berry phases, impose symmetry and sum rules, find the modes, and apply Gonze and Lee's formulas."}, "notes": ["Our DFT code calculated the response to a field and the vibrations at Γ by perturbation theory in LDA, for the relaxed crystal."], "caution": "Some of these results are doubtful; see the notes after them.", "structure": {"cell": {"a": 8.341}, "sites": [["Ba", "8c", 0.25, 0.25, 0.25], ["Y", "4a", 0, 0, 0], ["Ta", "4b", 0.5, 0.5, 0.5], ["O", "24e", 0.2633, 0, 0]], "relaxed_in": "LDA", "starting_structure": "a calculated one from the Materials Project"}, "values": {"electronic_permittivity": 4.68, "static_permittivity": null, "refractive_index": 2.163, "birefringence": 0, "lowest_optical_vibration_at_Γ_in_cm⁻¹": -109, "highest_vibration_at_Γ_without_the_longitudinal_shift_in_cm⁻¹": 845, "highest_vibration_at_Γ_with_the_longitudinal_shift_in_cm⁻¹": 845}, "notes_on_the_results": {"notes": ["Electronic permittivity ε∞, with the ions held: 4.68. Well below the gap and above the vibrations, the mean gives a refractive index of 2.163.", "Born charges in e, as means over directions: Ba +2.77, Y +4.73, Ta +6.70, O −2.83 (principal values −4.53, −1.98 and −1.98).", "The static permittivity is too unsure to count as a result. A vibration at Γ is imaginary, at 109i cm⁻¹, so in LDA the crystal would distort, unless zero-point motion or heat holds it. The ions' response holds only at a minimum. Moving the atoms along the vibration at 109i cm⁻¹ would lower the space group to I4/m, R-3 or C2/m, or further, depending on how its components are combined. As calculated, the static permittivity would be 63.7.", "Optical vibrations at Γ, without the longitudinal shift, in cm⁻¹: 109i (×3), 79* (×3), 91 (×3), 154 (×3), 194* (×3), 265* (×3), 364 (×3), 565* (×3), 611 (×2), 845. Those marked * are infrared-active. The lowest one's kinetic energy is 100% O, and the highest one's 100% O. With the field that a long polar wave brings, the polar vibrations reach 721 cm⁻¹ at most, so the highest frequency is still the 845 of one that isn't polar."], "on_the_method": {"caveats": ["The static permittivity is too unsure to count as a result. A vibration at Γ is imaginary, at 109i cm⁻¹, so in LDA the crystal would distort, unless zero-point motion or heat holds it."]}}, "run_times": {"this_calculation": ["Our DFT code, LDA DFPT Γ-point phonons, permittivity and Born charges with their ground state (10 atoms, 4×4×4 k-mesh, 4×4×4 k-mesh for the density and further k-points of its own for the field's response): 31 s on 4 vCPUs (Intel Xeon)."]}}